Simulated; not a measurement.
{"formula": "Ca2ScInO", "space_group": "P4/mmm", "property": "band gap", "method": {"name": "HSE06, without phonons or spin–orbit coupling, but for the values that name the coupling", "program": "dft", "known_error": "In our tests HSE06 closed several narrow gaps, of up to 0.3 eV, and an optical one of 0.75 eV. A zero can also be false where the real crystal has a lower symmetry."}, "notes": ["The calculation keeps the crystal's symmetry, so it could miss a gap that needs orbitals or charges to order, or atoms to pair.", "The change that spin–orbit coupling makes to the gap is from HSE06 made self-consistent with it."], "caution": "The crystal's structure or ground state is in some doubt; see the notes after the results.", "values": {"band_gap_eV": 0.0, "band_gap_with_spin_orbit_eV": 0.0}, "structure": {"cell": {"a": 4.763, "c": 4.58}, "sites": [["Ca", "2e", 0, 0.5, 0.5], ["Sc", "1a", 0, 0, 0], ["In", "1c", 0.5, 0.5, 0], ["O", "1b", 0, 0, 0.5]], "relaxed_in": "r²SCAN", "starting_structure": "a calculated one from the Alexandria database"}, "ground_state": {"method": "r²SCAN", "program": "dft", "energy_above_hull_meV_per_atom": 43, "band_gap_eV": 0.0, "magnetic_order": "none"}, "notes_on_the_results": {"notes": ["The valence and conduction bands overlap, by at least 0.42 eV.", "With the coupling, the valence and conduction bands overlap, by at least 0.42 eV.", "The remaining notes are on the crystal's structure and ground state.", "The ground state's bands, in r²SCAN, touch or overlap only slightly, and that functional can close a real gap."]}, "run_times": {"this_property": ["HSE06 single point with band energies (5 atoms, 128 k-points, bands at 4 k-points): 12 s on 16 vCPUs (AMD EPYC).", "r²SCAN+SOC single point with band energies (5 atoms, 250 k-points, with a search for the band edges over many further k-points): 9 s on 16 vCPUs (AMD EPYC).", "HSE06+SOC single point with band energies (5 atoms, 128 k-points, bands at 2 k-points): 72 s on 16 vCPUs (AMD EPYC).", "Together these used 25 vCPU-minutes."]}}